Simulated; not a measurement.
{"formula": "HgCd3S4", "space_group": "P-43m", "property": "electric field gradients and quadrupole couplings", "method": {"name": "r²SCAN+rVV10", "program": "dft", "known_error": "In our tests on 74 crystals, 83 quadrupole couplings of various elements lay typically 10% from the measured ones, and within 25% four times in five, though small ones can be far off."}, "notes": ["The gradients are for atoms at rest. Vzz is the tensor's principal value of largest size. A coupling is the size of eQVzz/h, for the isotope's tabulated quadrupole moment Q (Stone, IAEA, INDC(NDS)-0833, 2021).", "Spin–orbit coupling is left out, which can move the gradients at and beside Hg. In our tests it moved some heavy elements' by next to nothing, and Bi's in Bi₂Se₃ by over half.", "The remaining notes are on the crystal's structure and ground state.", "Without spin–orbit coupling, a narrow gap in r²SCAN+rVV10 of a compound of Sb, Te, Hg or Tl can be too wide as well as too narrow."], "structure": {"cell": {"a": 5.862}, "sites": [["Hg", "1a", 0, 0, 0], ["Cd", "3c", 0, 0.5, 0.5], ["S", "4e", 0.2518, 0.2518, 0.2518]], "relaxed_in": "r²SCAN+rVV10", "starting_structure": "a calculated one from the Alexandria database"}, "values": {"sites": {"Hg": {"Vzz_1e21_V_per_m2": 0.0}, "Cd": {"Vzz_1e21_V_per_m2": -0.43, "asymmetry": 0.0}, "S": {"Vzz_1e21_V_per_m2": 2.56, "asymmetry": 0.0, "Vzz_axis": "along ⟨111⟩ (towards a neighbouring Hg)", "isotope": "33S", "quadrupole_coupling_size_MHz": 4.29, "highest_NQR_line_MHz": 2.15}}}, "ground_state": {"method": "r²SCAN+rVV10", "program": "dft", "energy_above_hull_meV_per_atom": 15, "magnetic_order": "none"}, "notes_on_the_results": {"notes": ["By Löwdin's projections, S's p orbital along the axis of Vzz holds 1.70 electrons, and the two across it 1.75 each on average. These counts move charge from anions to cations, so they compare only between sites with like neighbours, and to about 0.03 electron. So small an imbalance says little about the gradient."]}, "run_times": {"this_property": ["r²SCAN+rVV10 single point with electric field gradients (8 atoms, 256 k-points): 5 s on 4 vCPUs (AMD EPYC).", "r²SCAN+rVV10 single point (8 atoms, 256 k-points): 6 s on 4 vCPUs (AMD EPYC).", "Together these used 44 vCPU-seconds."]}}